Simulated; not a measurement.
{"formula": "Cu3S2", "space_group": "P-42_1m", "property": "core-level shift in X-ray photoemission", "of": {"line": "Cu 2p", "reference": "copper, in space group 225"}, "method": {"name": "r²SCAN without spin–orbit coupling, with a core electron lifted to the Fermi level on one atom in a supercell of 40 atoms, and the valence electrons relaxed (ΔSCF). Our own script subtracts the reference crystal's result", "program": "VASP 6.6.1", "known_error": "Our only tests on magnets were ten lines of Fe, Co, Ni, NiO, Co₃Sn₂S₂, CuBi₂O₄ and VN (to which r²SCAN gives moments), of which divalent Cu's lay 1.5 eV below the measured one, and the others from 0.7 below to 0.4 above, while in ionic oxides without moments most lines were about 1 eV too high."}, "notes": ["The sites of Cu are numbered as the structure lists them, and a value without a site is the mean over its atoms.", "A positive shift is a higher binding energy than the reference's. The initial-state part is from the level's depth in the ground state, and the screening part is positive where the hole is screened less well than in the reference. Satellites, vibrations and surfaces are left out.", "The level's depth is from the crystal's own cell, and the screening part from two runs of the supercell with the same settings, with the hole and without. There the hole's atom is a species of its own, and the others may have softer PAW files.", "The reference was calculated at its measured structure."], "caution": "The crystal's structure or ground state is in some doubt; see the notes after the results.", "structure": {"cell": {"a": 6.163, "c": 4.029}, "sites": [["Cu", "2a", 0, 0, 0], ["Cu", "4e", 0.1466, 0.6466, 0.2631], ["S", "4e", 0.276, 0.776, 0.7527]], "relaxed_in": "r²SCAN", "starting_structure": "a calculated one from the Alexandria database"}, "values": {"binding_energy_from_the_fermi_level_eV": 932.25, "binding_energy_shift_eV": -0.45, "initial_state_part_eV": -0.47, "screening_part_eV": 0.02, "binding_energy_from_the_fermi_level_by_site_eV": {"Cu1": 932.22, "Cu2": 932.26}, "binding_energy_shift_by_site_eV": {"Cu1": -0.48, "Cu2": -0.44}, "initial_state_part_by_site_eV": {"Cu1": -0.52, "Cu2": -0.45}, "screening_part_by_site_eV": {"Cu1": 0.04, "Cu2": 0.01}, "counted_from": "the Fermi level", "reference_counted_from": "the Fermi level"}, "ground_state": {"method": "r²SCAN", "program": "our DFT code", "energy_above_hull_meV_per_atom": 0, "magnetic_order": "ferromagnetic", "kind_of_order_is_decided_in_this_method": false}, "notes_on_the_results": {"notes": ["The spins were started in the crystal's ferromagnetic order. The reference, copper, is calculated with no moments allowed, so any shift includes what the moments themselves do.", "The remaining notes are on the crystal's structure and ground state.", "The magnetic order is undecided, since a rougher run with opposed spins, which are slight within the atomic spheres, ended near or below parallel spins and wasn't followed up. DFT often gives a metal weak moments that the real one lacks, so this one's may not be real."]}, "run_times": {"this_property": ["VASP, r²SCAN ground state with its core levels, 2 runs: 18 s (1 atom, 26×26×26 k-mesh) and 2.4 min (10 atoms, 588 k-points, spin-polarised) on 16 vCPUs (AMD EPYC).", "VASP, r²SCAN ΔSCF core-level binding energy from a ground state and a core-hole run, 3 runs: from 3.9 min (27 atoms, 4×4×4 k-mesh) to 21 min (40 atoms, 36 k-points, spin-polarised) on 16 vCPUs (AMD EPYC), summing to 41 min.", "Together these used 12 vCPU-hours.", "Its runs, timed or not, include those on its reference."]}}